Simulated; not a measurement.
{"formula": "Rb3NaCr2O8", "space_group": "P-3m1", "property": "effective masses", "method": {"name": "r²SCAN without spin–orbit coupling or phonons, as the bare bands' conductivity masses, averaged over each edge's carriers at 300 K", "program": "The DFT code and BoltzTraP2 26.3.1"}, "notes": ["A carrier's mass is the harmonic mean over directions.", "The distance to the next band is the least at one k-point, among the states within 0.1 eV of the edge.", "The remaining notes are on the crystal's structure and ground state.", "In a chromate or an alkali metal's vanadate, the gap in r²SCAN can be too wide, as four were by 15 to 23% in our tests."], "caution": "Some of these results are doubtful; see the notes after them.", "structure": {"cell": {"a": 5.952, "c": 7.759}, "sites": [["Rb", "1a", 0, 0, 0], ["Rb", "2d", "1/3", "2/3", 0.3324], ["Na", "1b", 0, 0, 0.5], ["Cr", "2d", "1/3", "2/3", 0.767], ["O", "2d", "1/3", "2/3", 0.9758], ["O", "6i", 0.1833, 0.8167, 0.6929]], "relaxed_in": "r²SCAN", "starting_structure": "a calculated one, made by putting other elements into a structure from the Materials Project or the Crystallography Open Database and relaxing it with the learned potential PET-OMat"}, "values": {"electron_mass_mₑ": 8.0, "electron_masses_by_direction_mₑ": {"in the ab plane": 8.4, "along c": 7.3}, "electron_density_of_states_mass_mₑ": 12, "effective_density_of_conduction_states_at_300_K_per_cm3": 9.8e+20, "conduction_bottom_at": "M", "distance_to_the_next_conduction_band_eV": 0.01, "hole_mass_mₑ": 7.8, "hole_masses_by_direction_mₑ": {"in the ab plane": 8.9, "along c": 6.3}, "hole_density_of_states_mass_mₑ": 20, "effective_density_of_valence_states_at_300_K_per_cm3": 2.3e+21, "valence_top_at": "M", "distance_to_the_next_valence_band_eV": 0.0}, "ground_state": {"method": "r²SCAN", "program": "dft", "energy_above_hull_meV_per_atom": 0, "magnetic_order": "none"}, "notes_on_the_results": {"on_the_method": {"known_error": "We have no test on bands as narrow as its electrons' and holes', whose masses depend strongly on the functional, and whose real carriers often hop as small polarons."}}, "run_times": {"this_property": ["r²SCAN single point with band energies, 2 runs (14 atoms, 36 k-points): 5 s (bands at 1 k-point) and 12 s (bands at 38 k-points) on 4 vCPUs (Intel Xeon).", "r²SCAN single point with band energies, 4 runs (14 atoms, 36 k-points): from 7 s (bands at 84 k-points) to 20 s (bands at 320 k-points) on 16 vCPUs (AMD EPYC), summing to 62 s.", "BoltzTraP2, band interpolation and Boltzmann transport (14 atoms, 10 bands, 312 irreducible k-points): 7 s on 4 vCPUs (AMD EPYC).", "Together these used 18 vCPU-minutes."]}}